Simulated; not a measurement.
{"formula": "C8H4Br3N", "space_group": "P2_1/c", "property": "refractive index and optical absorption", "method": {"name": "r²SCAN+rVV10 by independent particles, moved to HSE06's gap, without excitons, local fields, phonons or spin–orbit coupling", "program": "dft", "known_error": "In our tests on three crystals of molecules or rare-gas atoms the refractive index was 6 to 9% too high, partly because their relaxed cells are denser than the measured ones."}, "notes": ["Local fields, which are strong in a molecule or a molecular ion, would lower the index most along its bonds, and can halve the birefringence.", "The onsets rest on HSE06's gap, which is too narrow in such crystals, and leave out excitons, which lower a real edge and so take back much of that error, or reverse it. In our two tests, that gap lay 0.3 and 0.4 eV above the measured edge of absorption.", "Coordinates of k are in the reciprocal axes of the conventional cell.", "The remaining notes are on the crystal's structure and ground state.", "In a crystal of molecules, the gap in r²SCAN+rVV10 was typically 35 to 45% narrower than by G₀W₀ in our tests."], "values": {"refractive_index_at_long_wavelengths": 1.91, "electronic_permittivity": 3.65, "refractive_index_at_589_nm": 1.98, "refractive_index_at_589_nm_by_polarisation": {"at 20° from c": 1.75, "along b": 1.93, "at 18° from a": 2.22}, "birefringence_at_long_wavelengths": 0.411, "birefringence_at_589_nm": 0.475, "abbe_number": 18, "onset_of_direct_absorption_at_1_per_μm_eV": 3.92, "onset_above_band_gap_eV": 0.06, "onset_of_direct_absorption_at_10_per_μm_eV": 3.92, "direct_absorption_at_589_nm_per_μm": 0, "efficiency_of_an_ideal_solar_cell_0.5_μm_thick_by_direct_absorption_percent": 0.1}, "structure": {"cell": {"a": 8.843, "b": 6.018, "c": 16.767, "beta": 91.55}, "sites": [["C", "4e", 0.0417, 0.2277, 0.3112], ["C", "4e", 0.0535, 0.6719, 0.9024], ["C", "4e", 0.0791, 0.0468, 0.6025], ["C", "4e", 0.0834, 0.6527, 0.1479], ["C", "4e", 0.1719, 0.0999, 0.3167], ["C", "4e", 0.1781, 0.5965, 0.8622], ["C", "4e", 0.2246, 0.0679, 0.5694], ["C", "4e", 0.3105, 0.6101, 0.0939], ["H", "4e", 0.0391, 0.12, 0.7768], ["H", "4e", 0.0604, 0.6778, 0.4379], ["H", "4e", 0.2613, 0.6139, 0.6669], ["H", "4e", 0.426, 0.6518, 0.0814], ["N", "4e", 0.2249, 0.7422, 0.1418], ["Br", "4e", 0.2861, 0.1938, 0.0061], ["Br", "4e", 0.3431, 0.1997, 0.2608], ["Br", "4e", 0.361, 0.7572, 0.8754]], "relaxed_in": "r²SCAN+rVV10", "starting_structure": "a measured one from the Crystallography Open Database"}, "ground_state": {"method": "r²SCAN+rVV10", "program": "dft", "energy_above_hull_meV_per_atom": 298, "magnetic_order": "none"}, "notes_on_the_results": {"notes": ["Every transition is moved up by 0.73 eV, which makes the least direct gap 3.92 eV, as in HSE06. The band gap in HSE06 is 3.86 eV, and without phonons nothing is absorbed between the two.", "The transition across r²SCAN+rVV10's least direct gap, at a point near k = (0, 0.47, 0), is weak: its Kane energy 2|p|²/m is 0.65 eV, as a mean over polarisations. Several states lie at each end, and the Kane energy is summed over those at one end. The first transition at that point whose mean Kane energy is 1 eV or more lies 0.41 eV higher. But absorption is strong just above that gap, so the transition across the least direct gap doesn't describe the edge.", "Some polarisation reaches 1 per μm at 3.92 eV, and at 4.26 eV all of them do, a spread of 0.33 eV. The first polarisation lies at 24° from a and the last at 25° from c, 87° apart.", "Up to 11 eV, the mean ε₂, smoothed by 0.1 eV, has peaks of 4.9 at 4.8 eV, 2.9 at 5.7 eV and 2.4 at 6.8 eV."]}, "run_times": {"this_property": ["HSE06 single point with band energies (64 atoms, 9 k-points, bands at 8 k-points): 33 s on 32 vCPUs (Intel Xeon).", "r²SCAN+rVV10 single point with independent-particle optics (64 atoms, 24 k-points, 12-point k-mesh for the optics, 314 bands, k·p interpolation between the k-points): 46 s on 16 vCPUs (AMD EPYC).", "r²SCAN+rVV10 single point with independent-particle optics (64 atoms, 24 k-points, 1 k-point for the optics, 99 empty bands): 27 s on 16 vCPUs (AMD EPYC).", "Together these used 37 vCPU-minutes."]}}